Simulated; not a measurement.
{"formula": "Sr2RhGa7", "space_group": "P-4m2", "property": "relaxed structure and formation energy", "method": {"name": "r²SCAN", "program": "dft", "known_error": "On alloys and other crystals with few anions or none in our tests, it missed measured formation enthalpies by 0.05 eV per atom and volumes by 1.5% on average. Its competing phases and elements may have used any of our builds. Put on one zero, their energies agreed within 0.13 meV per atom in nine of ten, but about one magnetic run in fifty ended in another state."}, "notes": ["A learned potential took the relaxation's first steps, and DFT finished it. No distortion of lower symmetry was looked for, except any that an order of spins or orbitals brings, so the crystal may be unstable against one.", "The hull is built from a list of measured and predicted phases of these elements, in the same method. Most of those were relaxed by a learned potential and then loosely by DFT, which in a few left the potential's cell as it was.", "In our tests the cohesive energies of 22 transition metals missed by 0.4 eV per atom on average, and a compound carries its elements' errors in proportion.", "The states at the Fermi level are averaged over about 0.1 eV.", "A label such as Ga1 counts that element's sites, in the structure's order.", "The formation energy is relative to fcc Sr (ferromagnetic in r²SCAN, unlike the real metal; the moments lower that metal by about 8 meV per Sr atom), fcc Rh and α-Ga.", "Our list of phases has no other structure of this formula, so none was compared."], "values": {"formation_energy_eV_per_atom": -0.509, "energy_above_hull_meV_per_atom": 60, "cohesive_energy_eV_per_atom": 3.4, "band_gap_eV": 0.0, "states_at_fermi_level_per_eV_per_atom": 0.45, "unenhanced_sommerfeld_coefficient_mJ_per_K2_per_mol_of_atoms": 1.06, "density_g_per_cm3": 6.29, "volume_Å3_per_atom": 20.23, "magnetic_order": "none", "dimensions_of_bonding": 3, "is_polar": false, "nearest_neighbours_Å": {"Ga–Ga": 2.55, "Rh–Ga": 2.55, "Sr–Ga": 3.31}, "neighbours": {"Sr": "14 Ga at 3.31 to 3.48 Å and 2 Rh at 3.43 Å", "Rh": "8 Ga (4 at 2.55 and 4 at 3.06 Å) and 4 Sr at 3.43 Å [distorted cuboctahedron]", "Ga1": "4 Ga at 2.55 Å, 4 Rh at 3.06 Å and 4 Sr at 3.43 Å [distorted cuboctahedron]", "Ga2 and Ga3": "8 Ga (4 at 2.61 and 4 at 3.06 Å) and 4 Sr at 3.48 Å [distorted cuboctahedron]", "Ga4": "5 Ga (1 at 2.59 and 4 at 2.61 Å) and 4 Sr at 3.31 Å", "Ga5": "2 Rh at 2.55 Å, 3 Ga (2 at 2.55 and 1 at 2.59 Å) and 4 Sr at 3.34 Å"}, "lowest_mixture_of_other_formulas": [{"formula": "SrGa2", "space_group": "P6/mmm", "share_of_atoms": 0.4, "formation_energy_eV_per_atom": -0.602, "structure_is_from": "the Materials Project"}, {"formula": "SrGa4", "space_group": "I4/mmm", "share_of_atoms": 0.333, "formation_energy_eV_per_atom": -0.479, "structure_is_from": "the Materials Project"}, {"formula": "Rh3Ga5", "space_group": "P-1", "share_of_atoms": 0.267, "formation_energy_eV_per_atom": -0.633, "structure_is_from": "the Materials Project"}], "energy_above_that_mixture_meV_per_atom": 60}, "structure": {"cell": {"a": 4.332, "c": 10.782}, "sites": [["Sr", "2g", 0, 0.5, 0.2473], ["Rh", "1a", 0, 0, 0], ["Ga", "1b", 0.5, 0.5, 0], ["Ga", "1c", 0.5, 0.5, 0.5], ["Ga", "1d", 0, 0, 0.5], ["Ga", "2g", 0, 0.5, 0.6357], ["Ga", "2g", 0, 0.5, 0.8755]], "relaxed_in": "r²SCAN", "before_relaxation": {"source": "a calculated one from the Alexandria database", "space_group": "P-4m2", "cell": {"a": 4.393, "c": 10.84}, "sites": [["Sr", "2g", 0, 0.5, 0.245], ["Rh", "1a", 0, 0, 0], ["Ga", "1b", 0.5, 0.5, 0], ["Ga", "1c", 0.5, 0.5, 0.5], ["Ga", "1d", 0, 0, 0.5], ["Ga", "2g", 0, 0.5, 0.6371], ["Ga", "2g", 0, 0.5, 0.877]]}}, "notes_on_the_results": {"notes": ["No lower state came from starting with parallel or opposed spins. The first, coarse run had moments, which died in the relaxation."]}, "run_times": {"relaxation_and_ground_state": ["The learned potential PET-MAD, first guess at the structure, which DFT may not use (10 atoms): 16 s on 4 vCPUs (AMD EPYC).", "r²SCAN single point, 8 runs (10 atoms): from 11 s (200 k-points, light settings) to 25 s (432 k-points) on 4 vCPUs (AMD EPYC), summing to 2.2 min.", "r²SCAN single point, 3 runs (20 atoms, spin-polarised, light settings): from 15 s (100 k-points) to 22 s (128 k-points) on 16 vCPUs (AMD EPYC), summing to 52 s.", "r²SCAN relaxation, 2 runs (10 atoms, 196 k-points, spin-polarised, 5 steps): 16 to 19 s each on 16 vCPUs (AMD EPYC).", "r²SCAN single point with band energies (10 atoms, 256 k-points, bands at 121 k-points): 14 s on 16 vCPUs (AMD EPYC).", "Together these used 37 vCPU-minutes."]}}